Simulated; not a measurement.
{"step": "SiH2Cl2* → SiH2Cl* + Cl*", "covered_by": "(Cp)*, 3 in the cell, or 1.9 a nm²", "abbreviations": {"Cp": "cyclopentadienyl, C5H5"}, "face": "CoSi(100)", "about": "Part of a network of reactions for the thermal atomic layer deposition of CoSi on itself. The slab was cut from the crystal at rev-vdW-DF2's lattice (a = 4.419 Å), and is 7.5 Å thick, with its lowest 50% of atoms held and Co and Si outermost. In rev-vdW-DF2 it had the lowest surface energy, by only 1 to 3%, of 29 endings of 6 low-index faces that aren't polar, each in its smallest cell, at chemical potentials midway between those of the film's equilibria with its two neighbouring solids. In rev-vdW-DF2's tests of this slab with Cl, CO and an adatom, a finer k-mesh than the energies' moved an energy of adsorption by up to 0.008 eV (0.5%), a wider cell (where the site was the same) by 0.005 eV (0.3%), and more held layers by 0.01 eV (0.7%), where the percentages are of those energies' mean size. The clean slab has no moment in rev-vdW-DF2, but r²SCAN+rVV10 has a magnetic state that is 20 meV an atom lower, which isn't used.", "method": "Plane-wave PAW DFT in our DFT code. rev-vdW-DF2 made the structures and vibrations, from starts that learned potentials proposed, and r²SCAN+rVV10, optB88-vdW and RPBE are single points on those structures. optB88-vdW is close kin to rev-vdW-DF2, so their agreement shows little. RPBE has no dispersion, so it binds large fragments too weakly, to the slab and to each other. A star marks what is adsorbed. Energies are electronic, with no zero-point energy unless they say so. PET-MAD ran with D3 dispersion. The slab is Co64Si64, with its lowest 64 atoms held, in a cell of 1.56 nm² by 25 Å, with a dipole correction. Its k-mesh is 2×2 shifted for structures and 2×2 shifted for energies, which are extrapolated from a Gaussian smearing of 0.2 eV. Each energy had a search for lower electronic states. rev-vdW-DF2's also tested for a magnet, and the other methods have spin only where it found one. In a bond or a structure the slab's atoms are marked (s) and the layer's (l), and z is from the slab's highest atom under the layer alone. Atoms count as bonded within 1.22 times the sum of their covalent radii plus 0.1 Å, and hollows of different stacking aren't told apart. Wavenumbers are with the slab held still, so by the reduced mass the stretch of a bond to one of its atoms is too low, by up to about half where that atom is much the lighter. The layer is held still too, so the stretch of a heavy atom's bond to one of its light atoms can be several times too low. The layer's copies are spectators, and whatever the equation names is added to them. Every structure has that same count, which stay whole on the slab but are arranged anew, and its energy is taken against the layer alone, as its own search arranged it, which needn't be the lowest way. What is added can squeeze the spectators into the rest of a small cell, which can cost more than on a wide face at this coverage. Only a metal atom that is added, bare or in a complex, may bond to spectators, and not if one of its ligands is their like. Any other bond to one counts as another species, and so as another step. Whether such a layer would form, or last at a process's temperature, isn't tested here. Each reactant and product is at its lowest found, in a cell of its own with the whole layer. But SiH2Cl2* was sought by landing the free molecule, so a lower form may lie behind a barrier. A path may pass through such a form, and the values still count from the given one.", "the_layer_alone_in_rev-vdW-DF2": {"copies_by_their_bonds": {"C to 1 Co (×2); C to 1 Si": 3}}, "search": "The learned potential PET-MAD began 18 scans and 40 guesses with the bonds half made, tried tops in 64 further arrangements of the spectators, and refined the lowest. DFT tried 3 of its lowest paths, and a lower one may exist. Moves between sites, of the spectators too, are taken to be faster than the step.", "known_errors": ["Against 15 barriers of small molecules on Ru, Rh, Ir and NiAl, derived from measurements (three are those of functionals that match molecular beams, one of them RPBE), the mean absolute error was 0.41 eV (46% of the mean size) in rev-vdW-DF2, 0.50 (55%) in r²SCAN+rVV10, 0.35 (39%) in optB88-vdW and 0.16 (18%) in RPBE. On average rev-vdW-DF2 put the 7 from the gas 0.56 eV (77%) too low, the 5 splittings on the surface 0.29 eV (31%) too low and the 3 recombinations 0.28 eV (22%) too high. In rev-vdW-DF2, 29 differences between them of over 0.2 eV (0.87 on average) were 58% off, and 86% had the right sign. So rev-vdW-DF2 missed our pass mark (0.2 eV and 25%, with differences under 50% off and 85% right in sign). RPBE met it. Trends between faces are barely tested. No measured case had a halogen, a precursor or a large ligand, or was on Mo or a silicide.", "That check is of clean faces. Among spectators only two values were checked, water's binding among O on Ru and CO's barrier to burning among O on Rh (with 0.44 of a layer, against the measured 0.5), and the mean absolute error was 0.18 eV (20% of the mean size) in rev-vdW-DF2, 0.33 (37%) in r²SCAN+rVV10, 0.18 (21%) in optB88-vdW and 0.27 (30%) in RPBE. These are too few for a pass.", "A lower arrangement may exist. A fragment that is no step's reactant has seldom had such a start.", "Of 161 random states and tops on covered faces, a search twice as long from another seed found one lower by over 0.1 eV for 29 (18%), by 1.12 eV at most, and only a higher one for 25. It found one for 1 of the 2 that had none.", "In 14 random cases with no spin in the narrower cells, VASP's r²SCAN+rVV10 gave the saddles' heights over their two ends within 0.008 eV of this program's on average (1.0% of their mean size), and 0.04 eV at worst."], "outcome": "The top is a saddle that was converged on DFT's forces, with a negative curvature along its mode. DFT relaxations from its two sides gave the structures before and after it. Those could stop at 0.05 eV/Å, so either may be a shelf and no true minimum.", "top_above_the_reactants_eV": {"covered": {"rev-vdW-DF2": 0.5, "r²SCAN+rVV10": 0.51, "optB88-vdW": 0.48, "RPBE": 0.5, "range": "0.03 eV, 6% of their mean size (0.03 eV without RPBE)"}}, "top_above_the_free_molecule_eV": {"covered": {"rev-vdW-DF2": -1.38, "r²SCAN+rVV10": -1.56, "optB88-vdW": -1.36, "RPBE": -0.26, "range": "1.30 eV, 114% of their mean size (0.20 eV without RPBE)", "signs": "agree"}, "clean": {"rev-vdW-DF2": -1.24, "r²SCAN+rVV10": -1.42, "optB88-vdW": -1.19, "RPBE": -0.34}}, "top_above_the_products_eV": {"covered": {"rev-vdW-DF2": 0.57, "r²SCAN+rVV10": 0.65, "optB88-vdW": 0.52, "RPBE": 0.52, "range": "0.13 eV, 23% of their mean size (0.13 eV without RPBE)"}, "clean": {"rev-vdW-DF2": 0.62, "r²SCAN+rVV10": 0.74, "optB88-vdW": 0.48, "RPBE": 0.43}}, "reaction_energy_eV": {"covered": {"rev-vdW-DF2": -0.07, "r²SCAN+rVV10": -0.13, "optB88-vdW": -0.03, "RPBE": -0.02, "range": "0.11 eV, of values near zero (0.10 eV without RPBE)", "signs": "too near zero to tell"}}, "rise_of_the_top_from_the_clean_face_eV": {"rev-vdW-DF2": -0.14, "r²SCAN+rVV10": -0.14, "optB88-vdW": -0.16, "RPBE": 0.08, "range": "0.24 eV, 185% of their mean size (0.02 eV without RPBE)", "signs": "differ, but only by RPBE's"}, "entrance": "PET-MAD pressed the molecule through the layer onto the slab and lifted it off in several ways, and DFT relaxed only the highest point of the lowest one or two, with the height of its centre held and springs that keep its bonds from stretching far, which can raise it. A point whose layer then moved by over 0.8 Å is passed over, so the easiest way in may be lower. It lay 4.1 Å from the slab, and at -0.32 eV against the free molecule in rev-vdW-DF2. So no clear barrier over the gas was seen, but the potential may hide one further in.", "rates": {"about": "By transition-state theory, at kT/h over the highest in free energy of the top and the two sides, with no tunnelling, diffusion or count of equivalent paths. Where two fragments meet, a constant is per site, and is to be multiplied by both coverages. The adsorbate's atoms vibrate harmonically on a rigid slab, with imaginary modes and those under 50 cm⁻¹ raised to that, which understates the entropy of what is loosely bound. They leave out the layer's own vibrations and the entropy of its arrangements.", "°C": [200, 300, 400], "forward": {"rev-vdW-DF2_zero_point_change_to_the_top_eV": -0.01, "rev-vdW-DF2_prefactor_over_the_top_at_300_°C_per_s": "5.7e+12", "log10_rate_constant_per_s": {"rev-vdW-DF2": [7.5, 8.5, 9.1], "r²SCAN+rVV10": [7.4, 8.3, 9.0], "optB88-vdW": [7.7, 8.6, 9.2], "RPBE": [7.5, 8.5, 9.1], "range": [0.3, 0.3, 0.2], "range_without_RPBE": [0.3, 0.3, 0.2]}}, "backward": {"rev-vdW-DF2_zero_point_change_to_the_top_eV": 0.01, "rev-vdW-DF2_prefactor_over_the_top_at_300_°C_per_s": "2.3e+12", "log10_rate_constant_per_s": {"rev-vdW-DF2": [6.2, 7.2, 8.0], "r²SCAN+rVV10": [5.3, 6.6, 7.4], "optB88-vdW": [6.8, 7.7, 8.4], "RPBE": [6.7, 7.7, 8.4], "range": [1.5, 1.1, 1.0], "range_without_RPBE": [1.5, 1.1, 1.0]}}, "from_the_gas": {"about": "Of an ideal gas that is trapped at every collision, and then either leaves or takes this step, on 15 sites a nm². It assumes a free way to where the path begins, which may be a ready hole in the layer, so the real chance may be orders of magnitude lower.", "collisions_per_site_and_s_at_10_Pa": [8000.0, 7300.0, 6700.0], "log10_chance_per_collision_if_the_way_in_is_free": {"rev-vdW-DF2": [0.0, 0.0, 0.0], "r²SCAN+rVV10": [0.0, 0.0, 0.0], "optB88-vdW": [0.0, 0.0, 0.0], "RPBE": [-1.8, -2.2, -2.4], "range": [1.8, 2.2, 2.4], "range_without_RPBE": [0.0, 0.0, 0.0]}}}, "in_rev-vdW-DF2": {"apart": {"SiH2Cl2*": "Si to 1 Co; H to 1 Co; Cl to 1 Co", "Cl*": "Cl to 1 Co", "SiH2Cl*": "Si to 2 Co and 2 Si; H to 1 Co"}, "along_the_path": {"before": {"eV_against_the_top_on_the_structures_mesh": -0.1, "parting_Si2–Cl5_Å": 2.37, "bonded": "Si to 1 Co and 1 Si; H to 1 Co; Cl to 1 Co"}, "top": {"eV_against_the_top_on_the_structures_mesh": 0.0, "parting_Si2–Cl5_Å": 2.82, "bonded": "Si to 1 Co and 1 Si; H to 1 Co; Cl to 1 Co"}, "after": {"eV_against_the_top_on_the_structures_mesh": -0.07, "parting_Si2–Cl5_Å": 3.52, "bonded": "Si to 1 Co and 1 Si; H to 1 Co; Cl to 1 Co"}}, "at_the_top": {"bonds_to_the_slab_Å": {"Si2–Co(s)": [2.27], "Si2–Si(s)": [2.45], "H3–Co(s)": [1.58], "Cl5–Co(s)": [2.25]}, "own_bonds_Å": {"Cl1–Si2": 2.09, "Si2–H3": 1.72, "Si2–H4": 1.49}, "bader_charge_e": -0.54, "bader_charges_e": {"Cl1": -0.74, "Si2": 1.82, "H3": -0.45, "H4": -0.63, "Cl5": -0.55}, "work_function_eV": {"the_layer_alone": 4.33, "with_it": 4.71}, "wavenumbers_cm-1": "36i 56 66 92 125 174 236 278 484 493 672 774 1024 1651 2155", "to_the_nearest_spectators_Å": ["Si2–H(l) 2.87", "Cl1–H(l) 2.88", "H3–H(l) 3.25"], "structure_Å": "Cl1 0.00 0.00 3.57; Si2 0.99 0.62 1.83; H3 -0.06 1.93 1.47; H4 2.21 1.33 2.31; Cl5 2.88 -1.46 2.14; Si(s) 0.89 -0.80 -0.16; Co(s) -0.06 1.40 -0.02; Co(s) 3.03 -1.78 -0.08; H(l) 1.90 3.33 2.07; H(l) -2.03 -1.63 2.33; H(l) -1.97 4.42 2.33"}}, "notes": ["Some of the clean face's values are from a cell of another width."], "run_times": ["a search for a fragment's layers with the learned potential PET-MAD (228 atoms): 5,561 s on 16 vCPUs (AMD EPYC).", "anneals by molecular dynamics, and relaxations with a learned potential, and not DFT (158 atoms): 165 s on one shared H100.", "relaxations with a learned potential, and not DFT (158 atoms): 2 s on one shared H100.", "rev-vdW-DF2 relaxation of a slab in our DFT code, 4 runs (158 atoms): 248 to 273 s each on 16 vCPUs (AMD EPYC).", "rev-vdW-DF2 single point on a slab in our DFT code, with a search for lower electronic states, 3 runs (158 to 163 atoms): 77 to 3,069 s each on 16 vCPUs (AMD EPYC, Intel Xeon).", "a search for a fragment's poses with the learned potential PET-MAD (133 atoms): 1,184 s on 16 vCPUs (AMD EPYC).", "a search for a step's saddles with the learned potential PET-MAD, 2 runs (133 to 163 atoms): 2,048 to 2,460 s each on 16 vCPUs (Intel Xeon).", "a search for a fragment's poses among spectators with the learned potential PET-MAD (163 atoms): 2,083 s on 16 vCPUs (Intel Xeon).", "rev-vdW-DF2 search for a saddle and its ends in our DFT code, with the learned potential PET-MAD choosing the steps (163 atoms): 1,036 s on 16 vCPUs (AMD EPYC).", "r²SCAN+rVV10 single point on a slab in our DFT code, with a search for lower electronic states, 2 runs (158 to 163 atoms): 270 to 296 s each on 16 vCPUs (AMD EPYC).", "optB88-vdW single point on a slab in our DFT code, with a search for lower electronic states, 2 runs (158 to 163 atoms): 69 to 287 s each on 16 vCPUs (AMD EPYC, Intel Xeon).", "RPBE single point on a slab in our DFT code, with a search for lower electronic states, 2 runs (158 to 163 atoms): 41 to 49 s each on 16 vCPUs (AMD EPYC).", "rev-vdW-DF2 force constants of an adsorbate by finite differences in our DFT code (163 atoms): 1,265 s on 16 vCPUs (AMD EPYC)."]}